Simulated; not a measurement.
{"formula": "Sr4CaO5", "space_group": "I4/m", "property": "point defect", "of": {"defect": "Cl on O's site", "site": ["O", "2b", 0, 0, 0.5]}, "method": {"name": "HSE06 supercell at one k-point, with the atoms held where r²SCAN left them after a search in PBEsol, and corrected for its size", "program": "VASP 6.6.1, with our DFT code for the band gap and the permittivities, and pydefect 0.10.1 for the correction", "known_error": "Twenty donors' levels were 0.13 eV from measured ones on average, but the eight deeper than 0.1 eV were 0.3 off and the worst 1.2."}, "notes": ["Charges from +1 to −1 were calculated, in a supercell of 50 atoms whose images lie 9.5 Å apart. There, at one mean-value k-point, away from Γ, VASP relaxed eleven defect structures with PBEsol, and then, with r²SCAN, the best at each charge that the defect held. A relaxation stops, often at its first step in the second functional, once it is predicted to gain under 4 meV more in the first or 8 meV in the second, and that gain is counted. One that runs out of steps may have up to 50 meV left. The size correction (after Kumagai and Oba) uses a static permittivity of 18 to 23 by axis. Of two sites it is on the one that is lowest at a charge of +1, by 0.06 eV in PBEsol. Its other charges were started only there, and on another site its levels may differ.", "Only the nearest neighbours are listed, so longer bonds may be left out.", "The remaining notes are on the crystal's structure and ground state.", "The gap in r²SCAN is typically 20 to 30% too narrow, by our tests."], "caution": "Some of these results are doubtful; see the notes after them.", "structure": {"cell": {"a": 8.044, "c": 5.101}, "sites": [["Sr", "8h", 0.2021, 0.3995, 0], ["Ca", "2a", 0, 0, 0], ["O", "2b", 0, 0, 0.5], ["O", "8h", 0.0952, 0.7102, 0]], "relaxed_in": "r²SCAN", "starting_structure": "a calculated one from the Alexandria database"}, "values": {"host_band_gap_eV": 4.89, "stable_charges": [1, 0], "further_charges_may_be_stable": true, "transition_levels": [{"charges": "+1/0", "above_valence_band_eV": 4.87, "below_conduction_band_eV": 0.02, "kind": "shallow donor"}]}, "ground_state": {"method": "r²SCAN", "program": "our DFT code", "energy_above_hull_meV_per_atom": 20, "magnetic_order": "none"}, "notes_on_the_results": {"notes": ["VASP then ran HSE06 on two of the defect's structures and on the perfect cell, with the atoms held. Those are the states that were stable in r²SCAN or might become so, and the hybrid hasn't tested any other charge. The valence-band top is the perfect cell's highest level, moved by r²SCAN's step from its k-point to the true top, and the gap of 4.9 eV is HSE06's by our DFT code.", "As the Fermi level rises through the gap, the defect's charge goes from +1 to 0. (+1/0) is shallow: no deeper state of its electron was found, and a hydrogen-like model with a calculated band mass of 0.53 free-electron masses binds it by roughly 0.02 eV. No negative state was found to be stable in the gap.", "Counting from the valence-band top, the study from r²SCAN's energies, in the same gap, has (+1/0) shallow, about 0.02 eV from the conduction-band bottom by a hydrogen-like model.", "At a charge of +1, it has 4 Sr at 2.76 Å and 2 Ca at 2.76 Å, where O had 4 Sr at 2.53 Å and 2 Ca at 2.55 Å.", "In HSE06 some of the charge is in a band at a charge of 0, so that state is left out.", "At a charge of −1 the extra electrons spread widely from each of the search's usual starting structures that settled in PBEsol, whose conduction band lies too low. So four distorted starting structures were relaxed again at a k-point where that band lies 0.66 eV higher. None gave a settled structure with those electrons localised in the gap. A DX centre isn't ruled out.", "These further numbers aren't settled. A state at a charge of 0 isn't counted, since some of the charge is in a band. If it is counted, then by HSE06's own states, at +1 and 0, (+1/0) lies 0.17 eV below the conduction-band bottom. The energy of so spread an electron depends on the cell. At its one k-point, the perfect crystal's lowest empty level lies 0.20 eV above the conduction-band bottom, and the electron gains up to 0.16 eV by exchange with itself.", "A shallow level's depth isn't the hybrid's own, since the model takes its mass and permittivity from the study in r²SCAN. HSE06 often makes so wide a gap too narrow, by a few tenths of an eV or, in the widest, by over 2 eV, so levels may lie further from one edge or both than is given, and one just inside the true gap may be missed."]}, "run_times": {"this_property": ["Our DFT code, r²SCAN single point (10 atoms, 48 k-points): 6 s on 4 vCPUs (AMD EPYC).", "Our DFT code, HSE06 single point with band energies (10 atoms, 45 k-points, bands at 2 k-points): 27 s on 16 vCPUs (AMD EPYC).", "Our DFT code, r²SCAN single point with band energies (10 atoms, 6×6×6 k-mesh, bands at 4 k-points): 10 s on 4 vCPUs (AMD EPYC).", "Our DFT code, r²SCAN DFPT Γ-point phonons, permittivity and Born charges with their ground state (10 atoms, 48 k-points, further k-points of its own for the field's response): 15 s on 16 vCPUs (AMD EPYC).", "pydefect, finite-size charge corrections, 11 runs: 2 to 3 s each on 4 vCPUs (AMD EPYC), summing to 30 s.", "Its runs, timed or not, include those on the perfect crystal, and the semilocal search for the defect's structures."]}}